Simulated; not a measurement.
{"formula": "NiSi", "space_group": "Pnma", "property": "the elastic constants, and the bulk, shear and Young's moduli, in a hybrid", "method": {"name": "small strains in a hybrid, starting from the crystal as relaxed in B3LYP", "program": "dft", "run_in": "B3LYP", "as_run": ["The DFT code strained the relaxed crystal in B3LYP. Its stresses are corrected for a coarse k-mesh by runs of r²SCAN. r²SCAN has next to no gap there, so that correction is rough. With unscreened exchange a metal's shear constants may be further off."], "in_general": "The crystal is strained slightly along each independent direction, in the hybrid that relaxed it and its own magnetic order. Each cell's atoms are relaxed on a coarse k-mesh, and r²SCAN's change of stress on a fine one corrects for that, except in a magnetic or correlated insulator, or where a strain nearly closes r²SCAN's gap. The moduli are Hill's means at 0 K. The DFT code relaxes the crystal and each strained cell's atoms, and gives the stresses. Our own scripts combine them and fit the constants.", "caveats": ["Those differ slightly, which adds to the error of any difference between the runs, and can by itself fail a check."]}, "caution": "Some of these results are doubtful; see the notes after them.", "structure": {"cell": {"a": 5.173, "b": 3.387, "c": 5.638}, "sites": [["Ni", "4c", 0.0045, 0.25, 0.1919], ["Si", "4c", 0.1836, 0.25, 0.5838]], "relaxed_in": "B3LYP", "starting_structure": "a measured one from the Crystallography Open Database"}, "values": {"bulk_modulus_in_GPa": 157, "shear_modulus_in_GPa": 93, "Young's_modulus_in_GPa": 233}, "notes_on_the_results": {"notes": ["The DFT code strained the relaxed crystal in B3LYP. Its stresses are corrected for a coarse k-mesh by runs of r²SCAN. r²SCAN has next to no gap there, so that correction is rough. With unscreened exchange a metal's shear constants may be further off.", "Elastic constants in GPa (atoms relaxed under strains of about 2%, x along a and y in the plane of a and b): C₁₁ = 269, C₁₂ = 133, C₁₃ = 88.8, C₂₂ = 232, C₂₃ = 116, C₃₃ = 239, C₄₄ = 113, C₅₅ = 129, C₆₆ = 114.", "A polycrystal, by Hill's mean: bulk modulus 157 GPa, shear modulus 92.9 GPa, Young's modulus 233 GPa, Poisson's ratio 0.25.", "With 250 k-points on the coarse mesh in place of 128, the bulk and shear moduli are 156 and 89.5 GPa, and single strains' stiffnesses move by up to 17%.", "Held at the hybrid's lattice and not its own, and with its atoms relaxed, r²SCAN gives a bulk modulus of 152 GPa and a shear modulus of 85.1 GPa."], "on_the_method": {"caveats": ["With 250 k-points on the coarse mesh in place of 128, the bulk and shear moduli are 156 and 89.5 GPa, and single strains' stiffnesses move by up to 17%."]}}, "run_times": {"this_calculation": ["r²SCAN relaxation in a fixed cell for the elastic constants, 7 runs (8 atoms, 3,120 k-points): from 85 s to 2.8 min (both of those: 4 steps) on 16 vCPUs, summing to 15 min.", "B3LYP relaxation in a fixed cell for the elastic constants, 6 runs (8 atoms, 128 k-points): from 61 s (3 steps) to 2.9 min (5 steps) on 16 vCPUs, summing to 12 min.", "r²SCAN single point for the elastic constants, 12 runs (8 atoms): from 4 s (128 k-points) to 6 s (250 k-points) on 4 vCPUs (AMD EPYC), summing to 55 s.", "r²SCAN single point for the elastic constants, 6 runs (8 atoms, 3,120 k-points): 20 to 34 s each on 16 vCPUs, summing to 2.6 min.", "B3LYP single point for the elastic constants, 6 runs (8 atoms, 250 k-points): 59 s to 2.0 min each on 16 vCPUs, summing to 8.4 min.", "Together these used 10 vCPU-hours."]}}